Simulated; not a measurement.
{"material": "amorphous La₇₉Mg₂₁ oxide", "family": "amorphous high-κ oxides", "design": {"base": "La", "second": "Mg", "second_percent": 21, "third": null, "third_percent": 0, "fourth": null, "fourth_percent": 0, "nitrogen": 0}, "nominal_atomic_percent": {"La": 32.99, "Mg": 8.77, "O": 58.25}, "method": "One cell of this glass, which learned potentials quenched from the melt and DFT then relaxed. One cell's values scatter about the glass's. Springs kept the hot anions from pairing. So fast a quench leaves more disorder than a real glass has, and the composition may really crystallise or unmix. VASP then calculated the cells in r²SCAN+rVV10 at one k-point, without spin. A cell counts as relaxed if no force is over 0.15 eV/Å. A learned potential proposes how the ions follow a strain or a field, and directions in which it slides are pinned. That can leave one cell's modulus a fifth too high. The moduli are Voigt's averages, an upper bound. Neighbours are counted within 1.32 times the cation's usual distance to its three nearest anions, and their means are over the cations. The mean bond length averages each kind of bond's median. The formation energy is from the elements' crystals and molecules, whose runs had their own cutoff and k-meshes, with no correction. The electrons' responses are plain r²SCAN's. The spectrum is of independent electrons on a finer mesh, with the empty bands raised by HSE06's shift. Tauc's line is fitted where α is 30,000 to 200,000 per cm, and no gap is given where it ends well below the cells' lowest transitions. The index is at 633 nm, from ε∞ in a finite field, with that spectrum's dispersion.", "check_against_measurements": {"summary": "Against measurements on dense films and bulk glasses of oxides and oxynitrides, this method's mean error, and its root-mean-square error in a change, were: density 1% low and 5% (45 cases); Young's modulus 18% low and 21% (29 cases); index 1% high and 3% (34 cases); dielectric constant κ 3% low and 37% (76 cases); Tauc gap 13% low and 23% (31 cases, and 1 with no value). Over amorphous materials of all sorts, they were 1% high and 2% for 50 bond lengths, and 1% high and 13% for 53 coordination numbers. No formation energy or thermal conductivity was compared.", "properties": {"density": {"bar": "met", "least_change_taken_as_resolved": "12%"}, "Young's modulus": {"bar": "missed, with an error in a change of 21% (23% among films), against a bar of 11% and 64% for predicting no change", "least_change_taken_as_resolved": "26%"}, "refractive index": {"bar": "missed, with an error in a change of 4.1% among films, against a bar of 3.5% and 19% for predicting no change", "least_change_taken_as_resolved": "7%"}, "dielectric constant κ": {"bar": "missed, with an error in a change of 37% (45% among films), against a bar of 15% and 90% for predicting no change", "least_change_taken_as_resolved": "57%"}, "Tauc gap": {"bar": "missed, with an error in a change of 23%, against a bar of 9% and 39% for predicting no change", "least_change_taken_as_resolved": "26%"}, "mean bond length": {"bar": "missed, with an error in a change of 2.7% among films, against a bar of 2% and 22% for predicting no change", "least_change_taken_as_resolved": "4%"}, "mean coordination number": {"bar": "missed, with an error in a change of 13% (15% among films), against a bar of 10% and 69% for predicting no change", "least_change_taken_as_resolved": "17%"}}}, "known_limit": "In the comparison with measurements, five of nine films with much La or Zr had a calculated κ of 1.6 to 1.8 times the measured one, though two of LaLuO₃ had a third too little. So a rise in κ that comes from adding either may not be real.", "atoms_in_the_cell": {"La": 34, "Mg": 9, "O": 60}, "density_g_per_cm3": 5.756, "youngs_modulus_gpa": 72.172, "mean_coordination": 5.977, "mean_bond_length_angstrom": 2.387, "formation_energy_ev_per_atom": -3.463, "static_dielectric_constant": 24.05, "refractive_index": 2.035, "tauc_gap_ev": 4.654, "bulk_modulus_gpa": 73.552, "shear_modulus_gpa": 27.001, "electronic_dielectric_constant": 4.006, "hse06_gap_between_levels_at_gamma_ev": 4.275, "failures": [], "structure_from_the_learned_potential": {"cubic_cell_side_angstrom": 11.971, "positions_angstrom": {"La": [[2.321, 9.024, 2.597], [9.317, 4.29, 4.46], [11.943, 6.087, 2.307], [3.503, 2.968, 11.277], [5.483, 10.241, 5.142], [0.399, 0.527, 8.295], [5.746, 3.861, 1.618], [8.475, 6.278, 1.298], [2.083, 8.875, 7.199], [4.1, 0.36, 7.771], [6.74, 9.324, 8.5], [11.545, 1.543, 2.694], [6.588, 9.288, 2.067], [9.396, 5.963, 9.954], [6.039, 6.231, 4.122], [2.042, 6.694, 10.139], [7.867, 0.938, 2.354], [6.01, 0.148, 11.12], [3.42, 3.975, 8.061], [10.342, 10.037, 2.379], [2.646, 5.952, 5.24], [3.812, 9.594, 11.032], [9.546, 0.338, 10.572], [3.65, 0.476, 2.226], [10.797, 9.265, 8.808], [4.282, 2.582, 4.751], [9.685, 11.182, 5.67], [5.841, 6.44, 10.872], [0.922, 0.049, 11.875], [0.074, 3.91, 11.17], [10.349, 3.121, 7.866], [1.47, 11.814, 5.089], [6.912, 4.915, 7.365], [7.444, 1.304, 7.481]], "Mg": [[8.059, 9.362, 11.472], [4.622, 7.108, 7.754], [1.878, 3.365, 2.184], [11.904, 8.568, 4.843], [8.781, 7.608, 4.689], [11.445, 6.093, 7.248], [0.627, 3.298, 5.298], [3.1, 6.111, 1.299], [6.946, 3.36, 10.368]], "O": [[11.265, 1.998, 10.001], [0.967, 2.184, 0.71], [11.258, 11.614, 4.04], [1.773, 9.486, 4.89], [6.191, 7.026, 1.774], [7.359, 4.768, 11.758], [7.088, 11.016, 6.731], [4.121, 7.813, 9.645], [10.724, 0.109, 0.938], [5.208, 2.427, 6.963], [0.205, 1.628, 6.277], [11.553, 10.436, 6.978], [11.584, 11.129, 10.12], [5.988, 9.453, 11.616], [4.357, 4.629, 3.596], [8.02, 7.467, 10.969], [3.604, 2.693, 1.559], [5.156, 10.877, 9.278], [6.508, 7.001, 8.457], [4.516, 10.199, 2.856], [4.326, 5.134, 0.152], [1.021, 8.533, 9.261], [1.539, 4.947, 0.908], [3.958, 0.175, 5.307], [10.607, 5.58, 0.198], [7.458, 1.404, 9.774], [0.032, 8.445, 2.804], [4.87, 5.692, 6.295], [3.534, 11.94, 11.83], [7.94, 6.003, 5.541], [7.458, 4.695, 2.98], [6.903, 8.456, 4.301], [1.538, 11.194, 1.974], [11.167, 4.453, 6.14], [9.792, 6.399, 3.333], [2.441, 3.784, 5.873], [4.596, 8.896, 6.807], [11.422, 4.979, 9.038], [5.396, 4.339, 9.397], [8.377, 3.09, 6.371], [8.629, 10.163, 9.754], [2.135, 4.393, 10.02], [9.478, 2.221, 3.276], [8.245, 11.061, 3.484], [8.753, 8.78, 1.291], [2.361, 6.715, 3.052], [10.046, 7.236, 8.115], [2.024, 1.731, 3.658], [0.254, 3.898, 3.389], [8.416, 4.054, 9.043], [2.18, 11.242, 7.412], [2.793, 7.909, 0.343], [5.749, 1.579, 3.02], [5.763, 2.35, 11.71], [7.846, 11.503, 0.367], [2.728, 6.388, 7.814], [9.689, 0.689, 7.878], [0.626, 7.205, 6.058], [2.779, 1.74, 9.006], [10.015, 9.084, 4.832]]}}, "structure_relaxed_by_dft": {"cubic_cell_side_angstrom": 11.941, "positions_angstrom": {"La": [[2.304, 9.048, 2.574], [9.329, 4.29, 4.417], [11.915, 6.128, 2.26], [3.424, 2.922, 11.251], [5.706, 10.258, 5.061], [0.529, 0.524, 8.35], [5.711, 3.876, 1.558], [8.458, 6.252, 1.282], [2.17, 8.839, 7.17], [4.164, 0.343, 7.641], [6.72, 9.257, 8.581], [11.494, 1.571, 2.682], [6.378, 9.143, 1.887], [9.273, 5.942, 9.844], [5.996, 6.203, 4.108], [2.152, 6.601, 10.153], [7.816, 0.897, 2.438], [5.943, 0.111, 11.137], [3.432, 3.934, 8.026], [10.206, 10.012, 2.494], [2.578, 5.945, 5.225], [3.652, 9.578, 10.803], [9.528, 0.337, 10.532], [3.637, 0.502, 2.291], [10.898, 9.205, 8.902], [4.275, 2.651, 4.711], [9.662, 11.134, 5.825], [5.817, 6.461, 10.87], [0.898, 0.036, 11.941], [0.018, 3.926, 11.139], [10.373, 3.082, 7.805], [1.465, 11.788, 5.054], [6.893, 4.811, 7.298], [7.447, 1.308, 7.517]], "Mg": [[8.075, 9.361, 11.485], [4.691, 7.046, 7.679], [1.861, 3.421, 2.199], [11.869, 8.552, 4.857], [8.745, 7.575, 4.647], [11.427, 6.065, 7.232], [0.68, 3.234, 5.245], [3.165, 6.1, 1.358], [6.894, 3.329, 10.327]], "O": [[11.265, 1.981, 10.002], [0.942, 2.197, 0.723], [11.111, 11.666, 4.097], [1.755, 9.46, 4.877], [6.021, 6.895, 1.641], [7.348, 4.738, 11.686], [7.135, 10.951, 6.835], [4.195, 7.771, 9.546], [10.666, 0.064, 0.984], [5.247, 2.455, 6.898], [0.241, 1.62, 6.346], [11.574, 10.361, 7.051], [11.607, 11.103, 10.16], [5.939, 9.369, 11.42], [4.234, 4.697, 3.456], [8.028, 7.463, 10.992], [3.558, 2.693, 1.572], [5.115, 10.892, 9.229], [6.592, 6.915, 8.418], [4.512, 10.189, 2.855], [4.24, 5.117, 0.04], [1.252, 8.592, 9.367], [1.54, 4.989, 0.872], [3.988, 0.23, 5.174], [10.551, 5.638, 0.163], [7.416, 1.355, 9.797], [11.932, 8.494, 2.771], [4.867, 5.595, 6.228], [3.483, 11.84, 11.873], [7.921, 5.969, 5.517], [7.398, 4.71, 2.979], [6.891, 8.378, 4.136], [1.511, 11.274, 2.17], [11.186, 4.428, 6.107], [9.777, 6.4, 3.304], [2.451, 3.786, 5.862], [4.68, 8.844, 6.721], [11.337, 4.969, 9.026], [5.371, 4.322, 9.318], [8.428, 3.002, 6.286], [8.695, 10.121, 9.772], [2.064, 4.319, 9.948], [9.429, 2.362, 3.033], [7.969, 11.13, 3.821], [8.656, 8.749, 1.368], [2.319, 6.767, 3.052], [10.069, 7.257, 8.094], [1.94, 1.853, 3.731], [0.224, 3.973, 3.37], [8.378, 3.945, 8.978], [2.245, 11.2, 7.344], [2.868, 7.92, 0.346], [5.747, 1.683, 2.97], [5.683, 2.336, 11.648], [7.744, 11.39, 0.455], [2.764, 6.351, 7.777], [9.668, 0.681, 7.941], [0.632, 7.189, 6.067], [2.828, 1.658, 8.956], [9.969, 9.059, 4.843]]}}, "run_times": ["melt and quench on the learned potential PET-MAD-S 1.6 (with VASP's single points, to correct its pressure), 6 runs (98 to 103 atoms): 6,915 to 7,200 s each on 4 vCPUs (AMD EPYC).", "r²SCAN+rVV10 relaxation in VASP, 6 runs (98 to 103 atoms): 370 to 1,354 s each on 16 vCPUs (AMD EPYC, Intel Xeon).", "r²SCAN response to a field in VASP, 4 runs (103 atoms): 2,023 to 2,888 s each on 16 vCPUs (AMD EPYC, Intel Xeon).", "r²SCAN+rVV10 force constants in VASP, 4 runs (103 atoms): 556 to 1,017 s each on 16 vCPUs (AMD EPYC).", "r²SCAN+rVV10 elastic constants in VASP, 6 runs (98 to 103 atoms): 1,628 to 2,306 s each on 16 vCPUs (AMD EPYC, Intel Xeon).", "HSE06 levels in VASP, 4 runs (103 atoms): 310 to 603 s each on 16 vCPUs (AMD EPYC, Intel Xeon).", "r²SCAN optical spectrum in VASP, 4 runs (103 atoms): 1,118 to 1,890 s each on 16 vCPUs (AMD EPYC, Intel Xeon)."]}